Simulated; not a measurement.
{"formula": "Ca2Sb2S5", "space_group": "P2_1/c", "property": "effective masses", "method": {"name": "r²SCAN+rVV10 without spin–orbit coupling or phonons, as the bare bands' conductivity masses, averaged over each edge's carriers at 300 K", "program": "The DFT code and BoltzTraP2 26.3.1", "known_error": "In our tests against HSE06 with spin–orbit coupling, r²SCAN's mean masses were 8% off for the electrons of 12 semiconductors and 13% off for the holes of nine, which were mostly too light."}, "notes": ["A carrier's mass is the harmonic mean over directions.", "The distance to the next band is the least at one k-point, among the states within 0.1 eV of the edge.", "Spin–orbit coupling on its heavy atoms can change the masses markedly.", "Spin–orbit coupling splits a degenerate valence top, and can make the holes' density-of-states mass lighter.", "Values are capped at 50 mₑ. A heavier mass is only rough, and the interpolation's noise can make it far too light.", "Coordinates of k are in the reciprocal axes of the conventional cell.", "The remaining notes are on the crystal's structure and ground state.", "The gap in r²SCAN+rVV10 is typically 20 to 30% too narrow, by our tests."], "values": {"electron_mass_mₑ": 0.35, "electron_masses_by_direction_mₑ": {"along b": 0.12, "at 3° from c": 7.2, "at 3° from the normal to the bc plane": "over 50"}, "electron_density_of_states_mass_mₑ": 2.4, "effective_density_of_conduction_states_at_300_K_per_cm3": 9.4e+19, "conduction_bottom_at": "zone-boundary point k = (0.5, 0.5, 0)", "distance_to_the_next_conduction_band_eV": 0.0, "hole_mass_mₑ": 0.44, "hole_masses_by_direction_mₑ": {"along c": 0.22, "along b": 0.43, "normal to the bc plane": "over 50"}, "hole_density_of_states_mass_mₑ": 1.4, "effective_density_of_valence_states_at_300_K_per_cm3": 4.3e+19, "valence_top_at": "zone-boundary point k = (0.5, 0.5, 0)", "distance_to_the_next_valence_band_eV": 0.0}, "structure": {"cell": {"a": 15.04, "b": 5.689, "c": 11.33, "beta": 111.17}, "sites": [["Ca", "4e", 0.1059, 0.2211, 0.3068], ["Ca", "4e", 0.3342, 0.231, 0.1672], ["Sb", "4e", 0.124, 0.7421, 0.5721], ["Sb", "4e", 0.3846, 0.6596, 0.9467], ["S", "4e", 0.0976, 0.7225, 0.2754], ["S", "4e", 0.1209, 0.191, 0.0633], ["S", "4e", 0.2983, 0.7309, 0.1581], ["S", "4e", 0.3044, 0.2206, 0.4033], ["S", "4e", 0.4998, 0.0111, 0.6534]], "relaxed_in": "r²SCAN+rVV10", "starting_structure": "a measured one from the Crystallography Open Database"}, "ground_state": {"method": "r²SCAN+rVV10", "program": "dft", "energy_above_hull_meV_per_atom": 1, "magnetic_order": "none"}, "notes_on_the_results": {"notes": ["Electrons, whose edge lies at the zone-boundary point k = (0.5, 0.5, 0): 0.12 mₑ along b, 7.19 at 3° from c and 55 at 3° from the normal to the bc plane, with a harmonic mean of 0.35. Their density-of-states mass, with all bands and valleys, is 2.41 mₑ. Two bands meet at the edge.", "Holes, whose edge lies at the zone-boundary point k = (0.5, 0.5, 0): 0.22 mₑ along c, 0.43 along b and 91 normal to the bc plane, with a harmonic mean of 0.44. Their density-of-states mass, with all bands and valleys, is 1.44 mₑ. Two bands meet at the edge."]}, "run_times": {"this_property": ["r²SCAN+rVV10 single point with band energies, 7 runs (36 atoms, 12 k-points): from 12 s (bands at 2 k-points) to 2.9 min (bands at 320 k-points) on 16 vCPUs (AMD EPYC), summing to 10 min.", "BoltzTraP2, band interpolation and Boltzmann transport (36 atoms, 10 bands, 648 irreducible k-points): 12 s on 4 vCPUs (AMD EPYC).", "Together these used 2.7 vCPU-hours."]}}